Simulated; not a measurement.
{"fragment": "H", "formula": "H", "covered_by": "Al*, 13 in the cell, or 14.3 a nm²", "face": "CoAl(110)", "about": "Part of a network of reactions for the thermal atomic layer deposition of CoAl on itself. The slab was cut from the crystal at rev-vdW-DF2's lattice (a = 2.839 Å), and is 6.2 Å thick, with its lowest 50% of atoms held and Al and Co outermost. It's the face that NiAl and RhAl have lowest in rev-vdW-DF2, and its surface energy is 5% above that of CoAl's own lowest, (210), at the middle of the film's range of chemical potentials. In rev-vdW-DF2's tests of this slab with Cl, CO and an adatom, a finer k-mesh than the energies' moved an energy of adsorption by up to 0.02 eV (0.8%), a wider cell (where the site was the same) by 0.006 eV (0.3%), and more held layers by 0.04 eV (1.9%), where the percentages are of those energies' mean size. The clean slab has no moment in rev-vdW-DF2, but r²SCAN+rVV10 has a magnetic state that is 41 meV an atom lower, which isn't used.", "method": "Plane-wave PAW DFT in our DFT code. rev-vdW-DF2 made the structures and vibrations, from starts that learned potentials proposed, and r²SCAN+rVV10, optB88-vdW and RPBE are single points on those structures. optB88-vdW is close kin to rev-vdW-DF2, so their agreement shows little. RPBE has no dispersion, so it binds large fragments too weakly, to the slab and to each other. A star marks what is adsorbed. Energies are electronic, with no zero-point energy unless they say so. PET-MAD ran with D3 dispersion. The slab is Al32Co32, with its lowest 32 atoms held, in a cell of 0.91 nm² by 25 Å, with a dipole correction. Its k-mesh is 2×2 shifted for structures and 3×3 shifted for energies, which are extrapolated from a Gaussian smearing of 0.2 eV. Each energy had a search for lower electronic states. rev-vdW-DF2's also tested for a magnet, and the other methods have spin only where it found one. In a bond or a structure the slab's atoms are marked (s) and the layer's (l), and z is from the slab's highest atom under the layer alone. Atoms count as bonded within 1.22 times the sum of their covalent radii plus 0.1 Å, and hollows of different stacking aren't told apart. Wavenumbers are with the slab held still, so by the reduced mass the stretch of a bond to one of its atoms is too low, by up to about half where that atom is much the lighter. The layer is held still too, so the stretch of a heavy atom's bond to one of its light atoms can be several times too low. The layer serves as the surface. Its atoms stay near their places in the lowest arrangement found in which all touch the slab, and none of the slab's moves by over about 1.8 Å. Each energy is taken against that layer alone. Whatever the equation names is added to the whole layer. Whether such a layer would form, or last at a process's temperature, isn't tested here.", "the_layer_alone_in_rev-vdW-DF2": {"copies_by_their_bonds": {"Al to 2 Al and 2 Co": 8, "Al to 2 Al": 3, "no bond to the slab": 2}, "contacts_of_bonding_length_between_copies": {"Al–Al": 30}}, "known_errors": ["Against 9 binding energies of H, O and small molecules on Ru, Rh and Ir, derived from measurements, the mean absolute error was 0.33 eV (29% of the mean size) in rev-vdW-DF2, 0.49 (43%) in r²SCAN+rVV10, 0.33 (29%) in optB88-vdW and 0.29 (25%) in RPBE. In rev-vdW-DF2, all of them were too strong. RPBE's error is mostly that of NH₃ and two alkanes, which it binds too weakly or not at all. In rev-vdW-DF2, 7 differences between them of over 0.2 eV (0.61 on average) were 25% off, and 100% had the right sign. So rev-vdW-DF2 missed our pass mark (0.2 eV and 25%, with differences under 50% off and 85% right in sign). Trends between faces are barely tested. No measured case had a halogen, a precursor or a large ligand, or was on Mo or a compound.", "That check is of clean faces. Among spectators only two values were checked, water's binding among O on Ru and CO's barrier to burning among O on Rh (with 0.44 of a layer, against the measured 0.5), and the mean absolute error was 0.18 eV (20% of the mean size) in rev-vdW-DF2, 0.33 (37%) in r²SCAN+rVV10, 0.18 (21%) in optB88-vdW and 0.27 (30%) in RPBE. These are too few for a pass.", "A lower arrangement may exist. A fragment that is no step's reactant has seldom had such a start.", "Of 161 random states and tops on covered faces, a search twice as long from another seed found one lower by over 0.1 eV for 29 (18%), by 1.12 eV at most, and only a higher one for 25. It found one for 1 of the 2 that had none.", "In 14 random cases with no spin in the narrower cells, VASP's r²SCAN+rVV10 gave the saddles' heights over their two ends within 0.008 eV of this program's on average (1.0% of their mean size), and 0.04 eV at worst."], "search": "The learned potential PET-MAD relaxed 32 starts. Another learned potential relaxed the lowest again, with more starts. DFT relaxed 3 of the proposed structures.", "reaction": "0.5 H2(g) → H*", "its_energy_eV": {"covered": {"rev-vdW-DF2": -0.45, "r²SCAN+rVV10": -0.48, "optB88-vdW": -0.48, "RPBE": -0.5, "range": "0.05 eV, 10% of their mean size (0.03 eV without RPBE)", "signs": "agree"}, "clean": {"rev-vdW-DF2": -0.74, "r²SCAN+rVV10": -0.85, "optB88-vdW": -0.68, "RPBE": -0.6}}, "rise_from_the_clean_face_eV": {"rev-vdW-DF2": 0.29, "r²SCAN+rVV10": 0.37, "optB88-vdW": 0.2, "RPBE": 0.1, "range": "0.27 eV, 113% of their mean size (0.17 eV without RPBE)", "signs": "agree"}, "in_rev-vdW-DF2": {"bonded": "H to 1 Al", "bonded_on_the_clean_face": "H to 2 Co", "bonds_to_the_slab_Å": {"H1–Al(l)": [1.6]}, "bader_charge_e": -0.7, "work_function_eV": {"the_layer_alone": 4.09, "with_it": 4.59}, "wavenumbers_cm-1": "405 418 1801", "structure_Å": "H1 0.00 0.00 5.20; Al(l) 0.00 0.00 3.60"}, "run_times": ["a search for a fragment's layers with the learned potential PET-MAD (84 atoms): 1,540 s on 16 vCPUs (AMD EPYC).", "anneals by molecular dynamics, and relaxations with a learned potential, and not DFT (77 atoms): 107 s on one shared H100.", "relaxations with a learned potential, and not DFT, 2 runs (77 to 78 atoms): 1 to 4 s each on one shared H100.", "rev-vdW-DF2 relaxation of a slab in our DFT code, 8 runs (77 to 78 atoms): 30 to 111 s each on 16 vCPUs (AMD EPYC, Intel Xeon).", "rev-vdW-DF2 single point on a slab in our DFT code, with a search for lower electronic states, 4 runs (77 to 78 atoms): 25 to 481 s each on 16 vCPUs (AMD EPYC).", "a search for a fragment's poses with the learned potential PET-MAD (78 atoms): 61 s on 16 vCPUs (Intel Xeon).", "r²SCAN+rVV10 single point on a slab in our DFT code, with a search for lower electronic states, 2 runs (77 to 78 atoms): 115 to 224 s each on 16 vCPUs (AMD EPYC, Intel Xeon).", "optB88-vdW single point on a slab in our DFT code, with a search for lower electronic states, 2 runs (77 to 78 atoms): 29 to 59 s each on 16 vCPUs (AMD EPYC, Intel Xeon).", "RPBE single point on a slab in our DFT code, with a search for lower electronic states, 2 runs (77 to 78 atoms): 29 to 84 s each on 16 vCPUs (AMD EPYC, Intel Xeon).", "rev-vdW-DF2 force constants of an adsorbate by finite differences in our DFT code (78 atoms): 166 s on 16 vCPUs (Intel Xeon)."]}